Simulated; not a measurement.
{"formula": "CaAuInGa", "space_group": "Cmc2_1", "property": "plasma frequency and Fermi velocity", "method": {"name": "r²SCAN", "program": "The DFT code and BoltzTraP2 26.3.1", "known_error": "In our tests on 28 metals, its plasma frequencies missed the measured ones by 13% in the median and were mostly too high, most of all in the magnets Fe and FeSn, at 1.7 and 2.6 times the measured."}, "notes": ["BoltzTraP2 interpolated the bands from 228 irreducible k-points. The sums over the Fermi surface are at 300 K, without spin–orbit coupling. The plasma frequency is Drude's, unscreened. All electrons are taken to have one mean free path λ, which isn't calculated. Correlations that make electrons heavier are left out."], "caution": "The crystal's structure or ground state is in some doubt; see the notes after the results.", "values": {"plasma_frequency_eV": 4.43, "rms_fermi_velocity_1e5_m_per_s": 7.85, "resistivity_times_mean_free_path_1e-16_ohm_m2": 21.1, "lowest_plasma_frequency_eV": 3.7, "highest_plasma_frequency_eV": 5.13, "resistivity_times_mean_free_path_along_best_axis_1e-16_ohm_m2": 15.7, "resistivity_times_mean_free_path_along_worst_axis_1e-16_ohm_m2": 30.4}, "structure": {"cell": {"a": 4.546, "b": 10.613, "c": 7.164}, "sites": [["Ca", "4a", 0, 0.0851, 0], ["Au", "4a", 0, 0.2047, 0.4749], ["In", "4a", 0, 0.3804, 0.1792], ["Ga", "4a", 0, 0.357, 0.7839]], "relaxed_in": "r²SCAN", "starting_structure": "a calculated one from the Open Quantum Materials Database"}, "ground_state": {"method": "r²SCAN", "program": "dft", "energy_above_hull_meV_per_atom": 22, "magnetic_order": "none"}, "notes_on_the_results": {"notes": ["The plasma frequency is 5.13 eV along a, 4.35 along b and 3.70 along c, with a root mean square of 4.43. On their own k-mesh, these sums have 0.26 states per eV and atom at the Fermi level.", "The resistivity times λ is 15.7 × 10⁻¹⁶ Ω m² along a, 21.8 along b and 30.4 along c, with a harmonic mean of 21.1.", "The remaining notes are on the crystal's structure and ground state.", "Another structure of this formula, one from OQMD in space group C2/m, lies 21 meV per atom below the crystal."]}, "run_times": {"this_property": ["r²SCAN single point with band energies (8 atoms, 300 k-points, bands at 90 k-points): 30 s on 4 vCPUs (AMD EPYC).", "r²SCAN single point with band energies, 2 runs (8 atoms, 300 k-points): 14 s (bands at 228 k-points) and 27 s (bands at 320 k-points) on 16 vCPUs (AMD EPYC).", "BoltzTraP2, band interpolation and Boltzmann transport, 2 runs (8 atoms, 5 bands): 9 s (90 irreducible k-points) and 11 s (228 irreducible k-points) on 4 vCPUs (AMD EPYC).", "Together these used 14 vCPU-minutes."]}}